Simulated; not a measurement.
{"formula": "BaGeO3", "space_group": "P-1", "property": "Bader charges", "method": {"name": "r²SCAN, with Bader's analysis of the density", "program": "our DFT code", "known_error": "In our tests on over 100 crystals, our DFT code's and VASP's mean charges of an element differed by 0.01 e in the median, and by about 0.3 e at most, in perchlorates, where our DFT code's match a calculation with all the electrons."}, "notes": ["A Bader charge is not an oxidation state: in a salt it's usually smaller, and in an alloy it also counts how the atoms share the space.", "Our own script averages the atoms' charges, and gives any maximum of the density on a bond between two like atoms of a non-metal or metalloid to those atoms.", "The remaining notes are on the crystal's structure and ground state.", "The gap in r²SCAN is typically 20 to 30% too narrow, by our tests."], "values": {"mean_charges_e": {"Ba": 1.64, "Ge": 2.41, "O": -1.35}, "mean_basin_volumes_Å3": {"Ba": 25.4, "Ge": 8.2, "O": 17.3}}, "structure": {"cell": {"a": 9.029, "b": 10.393, "c": 11.638, "alpha": 106.03, "beta": 90.24, "gamma": 102.19}, "sites": [["Ba", "2i", 0.0635, 0.3537, 0.1533], ["Ba", "2i", 0.1083, 0.3522, 0.5194], ["Ba", "2i", 0.2488, 0.0034, 0.0091], ["Ba", "2i", 0.2485, 0.9963, 0.506], ["Ba", "2i", 0.4127, 0.6509, 0.3406], ["Ba", "2i", 0.4219, 0.6547, 0.9813], ["Ge", "2i", 0.0036, 0.0068, 0.7512], ["Ge", "2i", 0.1007, 0.7138, 0.2146], ["Ge", "2i", 0.237, 0.2899, 0.8577], ["Ge", "2i", 0.2594, 0.7122, 0.7088], ["Ge", "2i", 0.4038, 0.2894, 0.3529], ["Ge", "2i", 0.4965, 0.9915, 0.7486], ["O", "2i", 0.0003, 0.9176, 0.8558], ["O", "2i", 0.0376, 0.0815, 0.3974], ["O", "2i", 0.0901, 0.3786, 0.8416], ["O", "2i", 0.0904, 0.6157, 0.6316], ["O", "2i", 0.1192, 0.876, 0.1856], ["O", "2i", 0.1267, 0.7322, 0.3665], ["O", "2i", 0.1807, 0.1279, 0.7467], ["O", "2i", 0.2204, 0.6154, 0.1371], ["O", "2i", 0.2459, 0.7412, 0.862], ["O", "2i", 0.2508, 0.2649, 0.9983], ["O", "2i", 0.2824, 0.3849, 0.3202], ["O", "2i", 0.3198, 0.874, 0.6795], ["O", "2i", 0.3721, 0.259, 0.4908], ["O", "2i", 0.3882, 0.1295, 0.241], ["O", "2i", 0.4035, 0.6189, 0.6512], ["O", "2i", 0.4075, 0.3895, 0.8348], ["O", "2i", 0.4585, 0.9185, 0.3547], ["O", "2i", 0.4978, 0.0815, 0.8968]], "relaxed_in": "r²SCAN", "starting_structure": "a calculated one from the Alexandria database"}, "ground_state": {"method": "r²SCAN", "program": "our DFT code", "energy_above_hull_meV_per_atom": 6, "magnetic_order": "none"}, "notes_on_the_results": {"notes": ["The remaining notes are on the crystal's structure and ground state.", "The crystal lies 6 meV per atom above another structure of this formula, one from OQMD in space group C2/c."]}, "run_times": {"this_property": ["Our DFT code, r²SCAN single point with Bader charges (60 atoms, 45 k-points): 83 s on 16 vCPUs (AMD EPYC)."]}}